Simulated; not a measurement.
{"material": "amorphous Zn₀.₇La₀.₃O₀.₈₄N₀.₂₁ on 4H-SiC", "family": "amorphous insulators on GaN and silicon carbide", "design": {"channel": "4H-SiC", "host": "Zn", "guest": "La", "share": 0.3, "nitrogen": 0.2}, "what": "one periodic stack of amorphous Zn₀.₇La₀.₃O₀.₈₄N₀.₂₁ and 4H-SiC(0001), with two interfaces", "formula": "La17Zn40C120H24N15O55Si120", "method": "Quenched from the melt with the learned potential PET-MAD, and partly relaxed in r²SCAN with the channel's inner planes held. The barriers use this stack's line-up, HSE06 edges for the channel, and dielectric-dependent PBE0 edges for the vibrating glass. The channel is two mirrored halves, whose backs are capped with hydrogen and face each other across a gap.", "check_against_measurements": {"summary": "Barriers for holes were compared with 18 photoemission values from three groups, mostly of simple oxides on GaN. A change of insulator within one group's values was 0.63 eV off, against 1.03 eV for predicting no change, but among the metal oxides alone it was hardly better than predicting no change. Barriers for electrons failed the same check (1.6 eV off, no better than no change), and oxynitrides, the interface's own dipole and the other properties are unchecked.", "properties": {"barrier for holes": {"bar": "missed, with an error in a change of 0.63 eV, where 0.5 was allowed and predicting no change gives 1.03", "least_change_taken_as_resolved": "0.65 eV"}}, "failed": {"barrier for electrons": "an error in a change of 1.63 eV, against a bar of 0.50 and 1.60 for predicting no change"}}, "known_limit": "Against 12 measured cases on GaN and SiC, ten of this method's conduction edges were within about 0.8 eV, as often high as low. MgO's was about 3 eV too low, and that of an oxide of Al and Ti 1.5 eV too high. So a change in the barrier for electrons between insulators was no better than predicting none.", "caveats": ["By our own rule, a cell is partly crystallised if its cations' strongest Bragg peak is over half a perfect crystal's. Glassy ones have 0.15 to 0.4 of it, and some lie between.", "The hybrid's gaps of these glasses can miss those of real films by about 2 eV either way. Silica's is 9.9 eV against a measured 8.9 (Afanas'ev and Stesmans, 2000), and MgO's barriers on GaN are 2.3 eV for holes and 0.1 for electrons, against a measured 1.2 and 2.8 (Supardan and colleagues, 2019)."], "quench_ps": 13.8, "partly_crystallised": false, "strongest_bragg_peak_of_the_cations": 0.259, "barriers_ev": {"electrons": -1.1, "holes": 0.99}, "r2scan_gap_at_one_k_point_ev": 1.773, "largest_force_left_ev_angstrom": 0.302, "structure_from_learned_potential": {"lattice_angstrom": [[9.228, 5.328, 0.0], [-9.228, 5.328, 0.0], [0.0, 0.0, 47.724]], "sites_fractional": [["Si", 0.0001, 0.5023, 0.5737], ["Si", 0.1688, 0.8371, 0.5736], ["Si", 0.9975, 0.0052, 0.5732], ["Si", 0.167, 0.3356, 0.5747], ["Si", 0.3316, 0.6679, 0.5766], ["Si", 0.3325, 0.1711, 0.5742], ["Si", 0.5012, 0.5048, 0.5766], ["Si", 0.6688, 0.8388, 0.5744], ["Si", 0.5013, 0.0038, 0.5756], ["Si", 0.6683, 0.3395, 0.5758], ["Si", 0.8387, 0.6739, 0.5759], ["Si", 0.8336, 0.1727, 0.5699], ["C", 0.1675, 0.6692, 0.5615], ["C", 0.3349, 0.0044, 0.5615], ["C", 0.1664, 0.1699, 0.561], ["C", 0.3347, 0.5027, 0.5626], ["C", 0.4991, 0.8348, 0.5622], ["C", 0.5007, 0.3384, 0.5625], ["C", 0.6688, 0.6699, 0.5627], ["C", 0.8321, 0.0026, 0.5598], ["C", 0.6643, 0.1715, 0.5607], ["C", 0.8343, 0.5051, 0.5618], ["C", 0.0015, 0.8382, 0.5615], ["C", 0.0042, 0.3388, 0.5599], ["Si", 0.1672, 0.667, 0.5217], ["Si", 0.3339, 0.0008, 0.5217], ["Si", 0.1667, 0.1673, 0.5214], ["Si", 0.3339, 0.5007, 0.5222], ["Si", 0.4995, 0.8333, 0.5222], ["Si", 0.5003, 0.3345, 0.5221], ["Si", 0.6667, 0.6666, 0.5222], ["Si", 0.8327, 0.9996, 0.5207], ["Si", 0.6652, 0.1675, 0.5213], ["Si", 0.8331, 0.5008, 0.5219], ["Si", 1.0, 0.8337, 0.5216], ["Si", 0.0015, 0.3349, 0.5209], ["C", 0.1667, 0.5, 0.5084], ["C", 0.3333, 0.8333, 0.5084], ["C", 0.1667, 1.0, 0.5084], ["C", 0.3333, 0.3333, 0.5084], ["C", 0.5, 0.6667, 0.5084], ["C", 0.5, 0.1667, 0.5084], ["C", 0.6667, 0.5, 0.5084], ["C", 0.8333, 0.8333, 0.5084], ["C", 0.6667, 1.0, 0.5084], ["C", 0.8333, 0.3333, 0.5084], ["C", 0.0, 0.6667, 0.5084], ["C", 0.0, 0.1667, 0.5084], ["Si", 0.1667, 0.5, 0.4687], ["Si", 0.3333, 0.8333, 0.4687], ["Si", 0.1667, 1.0, 0.4687], ["Si", 0.3333, 0.3333, 0.4687], ["Si", 0.5, 0.6667, 0.4687], ["Si", 0.5, 0.1667, 0.4687], ["Si", 0.6667, 0.5, 0.4687], ["Si", 0.8333, 0.8333, 0.4687], ["Si", 0.6667, 1.0, 0.4687], ["Si", 0.8333, 0.3333, 0.4687], ["Si", 0.0, 0.6667, 0.4687], ["Si", 0.0, 0.1667, 0.4687], ["C", 0.1667, 0.6667, 0.4555], ["C", 0.3333, 0.0, 0.4555], ["C", 0.1667, 0.1667, 0.4555], ["C", 0.3333, 0.5, 0.4555], ["C", 0.5, 0.8333, 0.4555], ["C", 0.5, 0.3333, 0.4555], ["C", 0.6667, 0.6667, 0.4555], ["C", 0.8333, 0.0, 0.4555], ["C", 0.6667, 0.1667, 0.4555], ["C", 0.8333, 0.5, 0.4555], ["C", 0.0, 0.8333, 0.4555], ["C", 0.0, 0.3333, 0.4555], ["Si", 0.1667, 0.6667, 0.4159], ["Si", 0.3333, 0.0, 0.4159], ["Si", 0.1667, 0.1667, 0.4159], ["Si", 0.3333, 0.5, 0.4159], ["Si", 0.5, 0.8333, 0.4159], ["Si", 0.5, 0.3333, 0.4159], ["Si", 0.6667, 0.6667, 0.4159], ["Si", 0.8333, 0.0, 0.4159], ["Si", 0.6667, 0.1667, 0.4159], ["Si", 0.8333, 0.5, 0.4159], ["Si", 0.0, 0.8333, 0.4159], ["Si", 0.0, 0.3333, 0.4159], ["C", 1.0, 0.5, 0.4029], ["C", 0.1667, 0.8333, 0.4029], ["C", 0.0, 0.0, 0.4029], ["C", 0.1667, 0.3333, 0.4029], ["C", 0.3333, 0.6667, 0.4029], ["C", 0.3333, 0.1667, 0.4029], ["C", 0.5, 0.5, 0.4029], ["C", 0.6667, 0.8333, 0.4029], ["C", 0.5, 1.0, 0.4029], ["C", 0.6667, 0.3333, 0.4029], ["C", 0.8333, 0.6667, 0.4029], ["C", 0.8333, 0.1667, 0.4029], ["Si", 1.0, 0.5, 0.3632], ["Si", 0.1667, 0.8333, 0.3632], ["Si", 0.0, 0.0, 0.3632], ["Si", 0.1667, 0.3333, 0.3632], ["Si", 0.3333, 0.6667, 0.3632], ["Si", 0.3333, 0.1667, 0.3632], ["Si", 0.5, 0.5, 0.3632], ["Si", 0.6667, 0.8333, 0.3632], ["Si", 0.5, 1.0, 0.3632], ["Si", 0.6667, 0.3333, 0.3632], ["Si", 0.8333, 0.6667, 0.3632], ["Si", 0.8333, 0.1667, 0.3632], ["C", 0.1667, 0.6667, 0.35], ["C", 0.3333, 0.0, 0.35], ["C", 0.1667, 0.1667, 0.35], ["C", 0.3333, 0.5, 0.35], ["C", 0.5, 0.8333, 0.35], ["C", 0.5, 0.3333, 0.35], ["C", 0.6667, 0.6667, 0.35], ["C", 0.8333, 0.0, 0.35], ["C", 0.6667, 0.1667, 0.35], ["C", 0.8333, 0.5, 0.35], ["C", 0.0, 0.8333, 0.35], ["C", 0.0, 0.3333, 0.35], ["H", 0.1667, 0.6667, 0.3276], ["H", 0.3333, 0.0, 0.3276], ["H", 0.1667, 0.1667, 0.3276], ["H", 0.3333, 0.5, 0.3276], ["H", 0.5, 0.8333, 0.3276], ["H", 0.5, 0.3333, 0.3276], ["H", 0.6667, 0.6667, 0.3276], ["H", 0.8333, 0.0, 0.3276], ["H", 0.6667, 0.1667, 0.3276], ["H", 0.8333, 0.5, 0.3276], ["H", 0.0, 0.8333, 0.3276], ["H", 0.0, 0.3333, 0.3276], ["Si", 0.0039, 0.5013, 0.0006], ["Si", 0.1697, 0.837, 0.9996], ["Si", 0.9995, 0.0001, 0.9996], ["Si", 0.1679, 0.3326, 0.9988], ["Si", 0.3375, 0.6705, 0.9989], ["Si", 0.3362, 0.1675, 0.9993], ["Si", 0.5012, 0.5, 0.0005], ["Si", 0.6667, 0.8366, 0.9999], ["Si", 0.5034, 0.0035, 0.0014], ["Si", 0.6646, 0.3318, 0.9992], ["Si", 0.8353, 0.6676, 0.0006], ["Si", 0.8352, 0.1709, 0.9991], ["C", 0.1691, 0.6696, 0.0125], ["C", 0.3342, 0.0018, 0.0132], ["C", 0.168, 0.166, 0.0123], ["C", 0.3342, 0.5011, 0.0126], ["C", 0.5009, 0.835, 0.0137], ["C", 0.5003, 0.3331, 0.013], ["C", 0.6684, 0.6682, 0.013], ["C", 0.8352, 0.0035, 0.0127], ["C", 0.6701, 0.1702, 0.0133], ["C", 0.8342, 0.4996, 0.0126], ["C", 0.0017, 0.8347, 0.0126], ["C", 0.0024, 0.3347, 0.0129], ["Si", 0.1674, 0.6674, 0.0525], ["Si", 0.3331, 0.0002, 0.0528], ["Si", 0.167, 0.1666, 0.0524], ["Si", 0.3333, 0.5003, 0.0524], ["Si", 0.5, 0.8332, 0.0528], ["Si", 0.4998, 0.3329, 0.0527], ["Si", 0.6668, 0.667, 0.0527], ["Si", 0.8337, 0.0009, 0.0525], ["Si", 0.6677, 0.1675, 0.0528], ["Si", 0.8332, 0.4996, 0.0526], ["Si", 0.0004, 0.8338, 0.0527], ["Si", 0.0004, 0.3334, 0.0526], ["C", 0.1667, 0.5, 0.0658], ["C", 0.3333, 0.8333, 0.0658], ["C", 0.1667, 1.0, 0.0658], ["C", 0.3333, 0.3333, 0.0658], ["C", 0.5, 0.6667, 0.0658], ["C", 0.5, 0.1667, 0.0658], ["C", 0.6667, 0.5, 0.0658], ["C", 0.8333, 0.8333, 0.0658], ["C", 0.6667, 1.0, 0.0658], ["C", 0.8333, 0.3333, 0.0658], ["C", 0.0, 0.6667, 0.0658], ["C", 0.0, 0.1667, 0.0658], ["Si", 0.1667, 0.5, 0.1055], ["Si", 0.3333, 0.8333, 0.1055], ["Si", 0.1667, 1.0, 0.1055], ["Si", 0.3333, 0.3333, 0.1055], ["Si", 0.5, 0.6667, 0.1055], ["Si", 0.5, 0.1667, 0.1055], ["Si", 0.6667, 0.5, 0.1055], ["Si", 0.8333, 0.8333, 0.1055], ["Si", 0.6667, 1.0, 0.1055], ["Si", 0.8333, 0.3333, 0.1055], ["Si", 0.0, 0.6667, 0.1055], ["Si", 0.0, 0.1667, 0.1055], ["C", 0.1667, 0.6667, 0.1187], ["C", 0.3333, 0.0, 0.1187], ["C", 0.1667, 0.1667, 0.1187], ["C", 0.3333, 0.5, 0.1187], ["C", 0.5, 0.8333, 0.1187], ["C", 0.5, 0.3333, 0.1187], ["C", 0.6667, 0.6667, 0.1187], ["C", 0.8333, 0.0, 0.1187], ["C", 0.6667, 0.1667, 0.1187], ["C", 0.8333, 0.5, 0.1187], ["C", 0.0, 0.8333, 0.1187], ["C", 0.0, 0.3333, 0.1187], ["Si", 0.1667, 0.6667, 0.1583], ["Si", 0.3333, 0.0, 0.1583], ["Si", 0.1667, 0.1667, 0.1583], ["Si", 0.3333, 0.5, 0.1583], ["Si", 0.5, 0.8333, 0.1583], ["Si", 0.5, 0.3333, 0.1583], ["Si", 0.6667, 0.6667, 0.1583], ["Si", 0.8333, 0.0, 0.1583], ["Si", 0.6667, 0.1667, 0.1583], ["Si", 0.8333, 0.5, 0.1583], ["Si", 0.0, 0.8333, 0.1583], ["Si", 0.0, 0.3333, 0.1583], ["C", 1.0, 0.5, 0.1714], ["C", 0.1667, 0.8333, 0.1714], ["C", 0.0, 0.0, 0.1714], ["C", 0.1667, 0.3333, 0.1714], ["C", 0.3333, 0.6667, 0.1714], ["C", 0.3333, 0.1667, 0.1714], ["C", 0.5, 0.5, 0.1714], ["C", 0.6667, 0.8333, 0.1714], ["C", 0.5, 1.0, 0.1714], ["C", 0.6667, 0.3333, 0.1714], ["C", 0.8333, 0.6667, 0.1714], ["C", 0.8333, 0.1667, 0.1714], ["Si", 1.0, 0.5, 0.211], ["Si", 0.1667, 0.8333, 0.211], ["Si", 0.0, 0.0, 0.211], ["Si", 0.1667, 0.3333, 0.211], ["Si", 0.3333, 0.6667, 0.211], ["Si", 0.3333, 0.1667, 0.211], ["Si", 0.5, 0.5, 0.211], ["Si", 0.6667, 0.8333, 0.211], ["Si", 0.5, 1.0, 0.211], ["Si", 0.6667, 0.3333, 0.211], ["Si", 0.8333, 0.6667, 0.211], ["Si", 0.8333, 0.1667, 0.211], ["C", 0.1667, 0.6667, 0.2242], ["C", 0.3333, 0.0, 0.2242], ["C", 0.1667, 0.1667, 0.2242], ["C", 0.3333, 0.5, 0.2242], ["C", 0.5, 0.8333, 0.2242], ["C", 0.5, 0.3333, 0.2242], ["C", 0.6667, 0.6667, 0.2242], ["C", 0.8333, 0.0, 0.2242], ["C", 0.6667, 0.1667, 0.2242], ["C", 0.8333, 0.5, 0.2242], ["C", 0.0, 0.8333, 0.2242], ["C", 0.0, 0.3333, 0.2242], ["H", 0.1667, 0.6667, 0.2467], ["H", 0.3333, 0.0, 0.2467], ["H", 0.1667, 0.1667, 0.2467], ["H", 0.3333, 0.5, 0.2467], ["H", 0.5, 0.8333, 0.2467], ["H", 0.5, 0.3333, 0.2467], ["H", 0.6667, 0.6667, 0.2467], ["H", 0.8333, 0.0, 0.2467], ["H", 0.6667, 0.1667, 0.2467], ["H", 0.8333, 0.5, 0.2467], ["H", 0.0, 0.8333, 0.2467], ["H", 0.0, 0.3333, 0.2467], ["O", 0.5692, 0.3052, 0.8809], ["Zn", 0.1695, 0.1664, 0.9452], ["Zn", 0.9114, 0.5728, 0.8122], ["Zn", 0.5443, 0.9153, 0.6824], ["La", 0.8967, 0.9278, 0.7956], ["O", 0.0421, 0.6028, 0.6626], ["Zn", 0.0223, 0.7306, 0.6375], ["N", 0.019, 0.794, 0.8065], ["N", 0.8271, 0.4003, 0.7105], ["Zn", 0.6831, 0.5176, 0.6298], ["O", 0.1345, 0.7032, 0.9087], ["O", 0.5103, 0.4323, 0.738], ["O", 0.0825, 0.3039, 0.7979], ["La", 0.6192, 0.6633, 0.7086], ["La", 0.9031, 0.2236, 0.6994], ["O", 0.6627, 0.766, 0.8], ["Zn", 0.6751, 0.0285, 0.6281], ["O", 0.6827, 0.6409, 0.911], ["Zn", 0.3535, 0.006, 0.9442], ["Zn", 0.2076, 0.0918, 0.7296], ["N", 0.0626, 0.0415, 0.7558], ["Zn", 0.8326, 0.4899, 0.9494], ["N", 0.8371, 0.6967, 0.7471], ["Zn", 0.8637, 0.525, 0.7426], ["O", 0.3853, 0.5247, 0.6913], ["O", 0.3812, 0.072, 0.7382], ["O", 0.9137, 0.0425, 0.8392], ["Zn", 0.2672, 0.3353, 0.815], ["O", 0.3629, 0.4467, 0.911], ["N", 0.9297, 0.4758, 0.779], ["La", 0.8376, 0.8803, 0.6526], ["La", 0.2125, 0.6059, 0.6959], ["La", 0.9715, 0.2966, 0.8418], ["O", 0.8132, 0.4646, 0.9106], ["Zn", 0.0139, 0.3305, 0.9422], ["Zn", 0.5028, 0.6902, 0.6288], ["N", 0.5022, 0.0067, 0.6118], ["N", 0.8329, 0.1109, 0.6551], ["O", 0.1535, 0.4048, 0.7364], ["Zn", 0.3303, 0.5054, 0.9473], ["Zn", 0.0492, 0.2185, 0.7599], ["O", 0.9962, 0.995, 0.9644], ["La", 0.1905, 0.5586, 0.7791], ["N", 0.9974, 0.327, 0.9009], ["O", 0.1779, 0.0647, 0.9125], ["O", 0.5071, 0.0137, 0.9676], ["Zn", 0.507, 0.8555, 0.9464], ["Zn", 0.3194, 0.3896, 0.7249], ["La", 0.3378, 0.8116, 0.8741], ["N", 0.3424, 0.677, 0.9627], ["O", 0.8332, 0.1394, 0.7537], ["O", 0.9913, 0.0128, 0.6077], ["O", 0.8401, 0.1785, 0.9642], ["Zn", 0.188, 0.3614, 0.8919], ["N", 0.1681, 0.3271, 0.9629], ["O", 0.9535, 0.8163, 0.8791], ["Zn", 0.7921, 0.2752, 0.7737], ["Zn", 0.3736, 0.889, 0.7385], ["Zn", 0.9898, 0.1871, 0.6282], ["O", 0.1735, 0.8436, 0.9644], ["O", 0.1241, 0.3932, 0.6656], ["Zn", 0.6495, 0.7849, 0.894], ["O", 0.85, 0.6863, 0.6109], ["O", 0.6954, 0.4782, 0.8242], ["O", 0.2999, 0.7314, 0.8216], ["Zn", 0.0052, 0.5104, 0.893], ["Zn", 0.8274, 0.004, 0.9466], ["O", 0.5996, 0.18, 0.7878], ["La", 0.5968, 0.5322, 0.785], ["Zn", 0.486, 0.7108, 0.8242], ["Zn", 0.1518, 0.5095, 0.6315], ["La", 0.544, 0.2128, 0.8348], ["O", 0.1627, 0.3307, 0.6097], ["O", 0.3895, 0.2593, 0.8032], ["O", 0.585, 0.7763, 0.6648], ["O", 0.8011, 0.9237, 0.7063], ["O", 0.9564, 0.5166, 0.8526], ["O", 0.6394, 0.0884, 0.704], ["Zn", 0.3424, 0.8382, 0.6293], ["Zn", 0.8296, 0.3316, 0.6263], ["O", 0.3106, 0.9875, 0.8493], ["Zn", 0.8608, 0.5345, 0.6816], ["O", 0.7233, 0.1564, 0.8567], ["O", 0.5053, 0.4985, 0.9658], ["O", 0.7689, 0.9853, 0.9082], ["O", 0.3866, 0.5327, 0.8011], ["La", 0.12, 0.0373, 0.8626], ["O", 0.1826, 0.7309, 0.7452], ["N", 0.6695, 0.3473, 0.6124], ["O", 0.0063, 0.5023, 0.9653], ["O", 0.2688, 0.2233, 0.6998], ["O", 0.6779, 0.8479, 0.609], ["O", 0.3407, 0.1647, 0.9642], ["O", 0.8372, 0.6649, 0.9656], ["O", 0.4915, 0.8065, 0.7286], ["La", 0.5638, 0.2609, 0.7073], ["O", 0.4565, 0.9617, 0.9142], ["O", 0.6591, 0.3334, 0.9648], ["O", 0.3255, 0.1742, 0.609], ["N", 0.5476, 0.7948, 0.8621], ["O", 0.4393, 0.1822, 0.6648], ["O", 0.5063, 0.5133, 0.6121], ["O", 0.7184, 0.586, 0.6688], ["La", 0.5084, 0.3591, 0.923], ["Zn", 0.2019, 0.8379, 0.8193], ["Zn", 0.036, 0.766, 0.7653], ["La", 0.7721, 0.5722, 0.8688], ["La", 0.3133, 0.3407, 0.6573], ["Zn", 0.6799, 0.9776, 0.7349], ["O", 0.342, 0.8483, 0.6723], ["La", 0.7159, 0.1768, 0.905], ["Zn", 0.159, 0.0155, 0.6256], ["O", 0.837, 0.1817, 0.6036], ["Zn", 0.7214, 0.9687, 0.8525], ["Zn", 0.5021, 0.175, 0.6274], ["Zn", 0.4249, 0.1677, 0.7734], ["O", 0.9954, 0.4956, 0.6082], ["O", 0.1729, 0.8426, 0.6083], ["La", 0.9957, 0.823, 0.9254], ["Zn", 0.1811, 0.6719, 0.9456], ["N", 0.666, 0.8411, 0.9643], ["Zn", 0.6642, 0.6774, 0.9494], ["Zn", 0.2707, 0.9867, 0.6726], ["O", 0.1907, 0.2908, 0.8543], ["N", 0.0777, 0.9193, 0.6605], ["Zn", 0.9203, 0.89, 0.7314], ["N", 0.3241, 0.6619, 0.613]]}, "structure_after_r2scan": {"lattice_angstrom": [[9.228, 5.328, 0.0], [-9.228, 5.328, 0.0], [0.0, 0.0, 47.724]], "sites_fractional": [["Si", 0.0025, 0.5034, 0.5725], ["Si", 0.1671, 0.8332, 0.5732], ["Si", 0.9966, 0.0025, 0.5739], ["Si", 0.166, 0.3304, 0.5739], ["Si", 0.3318, 0.6657, 0.5751], ["Si", 0.3309, 0.1669, 0.5749], ["Si", 0.498, 0.5007, 0.5757], ["Si", 0.6681, 0.836, 0.5744], ["Si", 0.5013, 0.0004, 0.5759], ["Si", 0.6672, 0.3357, 0.5761], ["Si", 0.8356, 0.6698, 0.5755], ["Si", 0.8346, 0.1744, 0.5727], ["C", 0.1685, 0.6688, 0.5603], ["C", 0.3345, 0.0017, 0.5618], ["C", 0.1657, 0.1655, 0.5609], ["C", 0.3327, 0.4993, 0.5618], ["C", 0.4998, 0.8333, 0.5618], ["C", 0.4991, 0.3345, 0.5626], ["C", 0.667, 0.6671, 0.5623], ["C", 0.8321, 0.0035, 0.561], ["C", 0.665, 0.1688, 0.5614], ["C", 0.8332, 0.5022, 0.5616], ["C", 0.9998, 0.8355, 0.5616], ["C", 0.0031, 0.3364, 0.5602], ["Si", 0.1674, 0.6671, 0.5212], ["Si", 0.334, 0.0004, 0.5219], ["Si", 0.1666, 0.1663, 0.5214], ["Si", 0.3334, 0.4999, 0.5219], ["Si", 0.4997, 0.8333, 0.522], ["Si", 0.4998, 0.3335, 0.5222], ["Si", 0.6665, 0.6663, 0.5221], ["Si", 0.8329, 0.0005, 0.5214], ["Si", 0.6657, 0.1669, 0.5218], ["Si", 0.8327, 0.5002, 0.5218], ["Si", 0.9996, 0.8334, 0.5217], ["Si", 0.0008, 0.3339, 0.5211], ["C", 0.1667, 0.5, 0.5084], ["C", 0.3333, 0.8333, 0.5084], ["C", 0.1667, 1.0, 0.5084], ["C", 0.3333, 0.3333, 0.5084], ["C", 0.5, 0.6667, 0.5084], ["C", 0.5, 0.1667, 0.5084], ["C", 0.6667, 0.5, 0.5084], ["C", 0.8333, 0.8333, 0.5084], ["C", 0.6667, 1.0, 0.5084], ["C", 0.8333, 0.3333, 0.5084], ["C", 0.0, 0.6667, 0.5084], ["C", 0.0, 0.1667, 0.5084], ["Si", 0.1667, 0.5, 0.4687], ["Si", 0.3333, 0.8333, 0.4687], ["Si", 0.1667, 1.0, 0.4687], ["Si", 0.3333, 0.3333, 0.4687], ["Si", 0.5, 0.6667, 0.4687], ["Si", 0.5, 0.1667, 0.4687], ["Si", 0.6667, 0.5, 0.4687], ["Si", 0.8333, 0.8333, 0.4687], ["Si", 0.6667, 1.0, 0.4687], ["Si", 0.8333, 0.3333, 0.4687], ["Si", 0.0, 0.6667, 0.4687], ["Si", 0.0, 0.1667, 0.4687], ["C", 0.1667, 0.6667, 0.4555], ["C", 0.3333, 0.0, 0.4555], ["C", 0.1667, 0.1667, 0.4555], ["C", 0.3333, 0.5, 0.4555], ["C", 0.5, 0.8333, 0.4555], ["C", 0.5, 0.3333, 0.4555], ["C", 0.6667, 0.6667, 0.4555], ["C", 0.8333, 0.0, 0.4555], ["C", 0.6667, 0.1667, 0.4555], ["C", 0.8333, 0.5, 0.4555], ["C", 0.0, 0.8333, 0.4555], ["C", 0.0, 0.3333, 0.4555], ["Si", 0.1667, 0.6667, 0.4159], ["Si", 0.3333, 0.0, 0.4159], ["Si", 0.1667, 0.1667, 0.4159], ["Si", 0.3333, 0.5, 0.4159], ["Si", 0.5, 0.8333, 0.4159], ["Si", 0.5, 0.3333, 0.4159], ["Si", 0.6667, 0.6667, 0.4159], ["Si", 0.8333, 0.0, 0.4159], ["Si", 0.6667, 0.1667, 0.4159], ["Si", 0.8333, 0.5, 0.4159], ["Si", 0.0, 0.8333, 0.4159], ["Si", 0.0, 0.3333, 0.4159], ["C", 1.0, 0.5, 0.4029], ["C", 0.1667, 0.8333, 0.4029], ["C", 0.0, 0.0, 0.4029], ["C", 0.1667, 0.3333, 0.4029], ["C", 0.3333, 0.6667, 0.4029], ["C", 0.3333, 0.1667, 0.4029], ["C", 0.5, 0.5, 0.4029], ["C", 0.6667, 0.8333, 0.4029], ["C", 0.5, 1.0, 0.4029], ["C", 0.6667, 0.3333, 0.4029], ["C", 0.8333, 0.6667, 0.4029], ["C", 0.8333, 0.1667, 0.4029], ["Si", 1.0, 0.5, 0.3632], ["Si", 0.1667, 0.8333, 0.3632], ["Si", 0.0, 0.0, 0.3632], ["Si", 0.1667, 0.3333, 0.3632], ["Si", 0.3333, 0.6667, 0.3632], ["Si", 0.3333, 0.1667, 0.3632], ["Si", 0.5, 0.5, 0.3632], ["Si", 0.6667, 0.8333, 0.3632], ["Si", 0.5, 1.0, 0.3632], ["Si", 0.6667, 0.3333, 0.3632], ["Si", 0.8333, 0.6667, 0.3632], ["Si", 0.8333, 0.1667, 0.3632], ["C", 0.1667, 0.6667, 0.35], ["C", 0.3333, 0.0, 0.35], ["C", 0.1667, 0.1667, 0.35], ["C", 0.3333, 0.5, 0.35], ["C", 0.5, 0.8333, 0.35], ["C", 0.5, 0.3333, 0.35], ["C", 0.6667, 0.6667, 0.35], ["C", 0.8333, 0.0, 0.35], ["C", 0.6667, 0.1667, 0.35], ["C", 0.8333, 0.5, 0.35], ["C", 0.0, 0.8333, 0.35], ["C", 0.0, 0.3333, 0.35], ["H", 0.1667, 0.6667, 0.3276], ["H", 0.3333, 0.0, 0.3276], ["H", 0.1667, 0.1667, 0.3276], ["H", 0.3333, 0.5, 0.3276], ["H", 0.5, 0.8333, 0.3276], ["H", 0.5, 0.3333, 0.3276], ["H", 0.6667, 0.6667, 0.3276], ["H", 0.8333, 0.0, 0.3276], ["H", 0.6667, 0.1667, 0.3276], ["H", 0.8333, 0.5, 0.3276], ["H", 0.0, 0.8333, 0.3276], ["H", 0.0, 0.3333, 0.3276], ["Si", 0.0016, 0.498, 0.0006], ["Si", 0.1679, 0.8342, 0.9995], ["Si", 0.9979, 0.9972, 0.9993], ["Si", 0.1662, 0.3292, 0.9987], ["Si", 0.3357, 0.6672, 0.9988], ["Si", 0.3352, 0.1647, 0.9993], ["Si", 0.4999, 0.4971, 0.0005], ["Si", 0.6652, 0.8334, 0.9997], ["Si", 0.5018, 0.0011, 0.0011], ["Si", 0.6629, 0.3296, 0.9993], ["Si", 0.8348, 0.665, 0.0004], ["Si", 0.8329, 0.1675, 0.9991], ["C", 0.1674, 0.6669, 0.0124], ["C", 0.3331, 0.9992, 0.0131], ["C", 0.1668, 0.1632, 0.0122], ["C", 0.3329, 0.4984, 0.0125], ["C", 0.4997, 0.8328, 0.0135], ["C", 0.4988, 0.3308, 0.0131], ["C", 0.6677, 0.6657, 0.0129], ["C", 0.8337, 0.0006, 0.0126], ["C", 0.6683, 0.1676, 0.0132], ["C", 0.8331, 0.4974, 0.0126], ["C", 0.0005, 0.8326, 0.0125], ["C", 0.0008, 0.3318, 0.0128], ["Si", 0.1671, 0.6669, 0.0524], ["Si", 0.3329, 0.9998, 0.0527], ["Si", 0.1667, 0.166, 0.0522], ["Si", 0.333, 0.4997, 0.0523], ["Si", 0.4998, 0.8329, 0.0527], ["Si", 0.4994, 0.3324, 0.0527], ["Si", 0.6667, 0.6666, 0.0526], ["Si", 0.8334, 0.0004, 0.0524], ["Si", 0.6674, 0.1671, 0.0527], ["Si", 0.8329, 0.4991, 0.0526], ["Si", 0.0002, 0.8334, 0.0525], ["Si", 0.0001, 0.3328, 0.0525], ["C", 0.1667, 0.5, 0.0658], ["C", 0.3333, 0.8333, 0.0658], ["C", 0.1667, 1.0, 0.0658], ["C", 0.3333, 0.3333, 0.0658], ["C", 0.5, 0.6667, 0.0658], ["C", 0.5, 0.1667, 0.0658], ["C", 0.6667, 0.5, 0.0658], ["C", 0.8333, 0.8333, 0.0658], ["C", 0.6667, 1.0, 0.0658], ["C", 0.8333, 0.3333, 0.0658], ["C", 0.0, 0.6667, 0.0658], ["C", 0.0, 0.1667, 0.0658], ["Si", 0.1667, 0.5, 0.1055], ["Si", 0.3333, 0.8333, 0.1055], ["Si", 0.1667, 1.0, 0.1055], ["Si", 0.3333, 0.3333, 0.1055], ["Si", 0.5, 0.6667, 0.1055], ["Si", 0.5, 0.1667, 0.1055], ["Si", 0.6667, 0.5, 0.1055], ["Si", 0.8333, 0.8333, 0.1055], ["Si", 0.6667, 1.0, 0.1055], ["Si", 0.8333, 0.3333, 0.1055], ["Si", 0.0, 0.6667, 0.1055], ["Si", 0.0, 0.1667, 0.1055], ["C", 0.1667, 0.6667, 0.1187], ["C", 0.3333, 0.0, 0.1187], ["C", 0.1667, 0.1667, 0.1187], ["C", 0.3333, 0.5, 0.1187], ["C", 0.5, 0.8333, 0.1187], ["C", 0.5, 0.3333, 0.1187], ["C", 0.6667, 0.6667, 0.1187], ["C", 0.8333, 0.0, 0.1187], ["C", 0.6667, 0.1667, 0.1187], ["C", 0.8333, 0.5, 0.1187], ["C", 0.0, 0.8333, 0.1187], ["C", 0.0, 0.3333, 0.1187], ["Si", 0.1667, 0.6667, 0.1583], ["Si", 0.3333, 0.0, 0.1583], ["Si", 0.1667, 0.1667, 0.1583], ["Si", 0.3333, 0.5, 0.1583], ["Si", 0.5, 0.8333, 0.1583], ["Si", 0.5, 0.3333, 0.1583], ["Si", 0.6667, 0.6667, 0.1583], ["Si", 0.8333, 0.0, 0.1583], ["Si", 0.6667, 0.1667, 0.1583], ["Si", 0.8333, 0.5, 0.1583], ["Si", 0.0, 0.8333, 0.1583], ["Si", 0.0, 0.3333, 0.1583], ["C", 1.0, 0.5, 0.1714], ["C", 0.1667, 0.8333, 0.1714], ["C", 0.0, 0.0, 0.1714], ["C", 0.1667, 0.3333, 0.1714], ["C", 0.3333, 0.6667, 0.1714], ["C", 0.3333, 0.1667, 0.1714], ["C", 0.5, 0.5, 0.1714], ["C", 0.6667, 0.8333, 0.1714], ["C", 0.5, 1.0, 0.1714], ["C", 0.6667, 0.3333, 0.1714], ["C", 0.8333, 0.6667, 0.1714], ["C", 0.8333, 0.1667, 0.1714], ["Si", 1.0, 0.5, 0.211], ["Si", 0.1667, 0.8333, 0.211], ["Si", 0.0, 0.0, 0.211], ["Si", 0.1667, 0.3333, 0.211], ["Si", 0.3333, 0.6667, 0.211], ["Si", 0.3333, 0.1667, 0.211], ["Si", 0.5, 0.5, 0.211], ["Si", 0.6667, 0.8333, 0.211], ["Si", 0.5, 1.0, 0.211], ["Si", 0.6667, 0.3333, 0.211], ["Si", 0.8333, 0.6667, 0.211], ["Si", 0.8333, 0.1667, 0.211], ["C", 0.1667, 0.6667, 0.2242], ["C", 0.3333, 0.0, 0.2242], ["C", 0.1667, 0.1667, 0.2242], ["C", 0.3333, 0.5, 0.2242], ["C", 0.5, 0.8333, 0.2242], ["C", 0.5, 0.3333, 0.2242], ["C", 0.6667, 0.6667, 0.2242], ["C", 0.8333, 0.0, 0.2242], ["C", 0.6667, 0.1667, 0.2242], ["C", 0.8333, 0.5, 0.2242], ["C", 0.0, 0.8333, 0.2242], ["C", 0.0, 0.3333, 0.2242], ["H", 0.1667, 0.6667, 0.2467], ["H", 0.3333, 0.0, 0.2467], ["H", 0.1667, 0.1667, 0.2467], ["H", 0.3333, 0.5, 0.2467], ["H", 0.5, 0.8333, 0.2467], ["H", 0.5, 0.3333, 0.2467], ["H", 0.6667, 0.6667, 0.2467], ["H", 0.8333, 0.0, 0.2467], ["H", 0.6667, 0.1667, 0.2467], ["H", 0.8333, 0.5, 0.2467], ["H", 0.0, 0.8333, 0.2467], ["H", 0.0, 0.3333, 0.2467], ["O", 0.5565, 0.2791, 0.8814], ["Zn", 0.1679, 0.1597, 0.9453], ["Zn", 0.9078, 0.5402, 0.8134], ["Zn", 0.5183, 0.882, 0.6811], ["La", 0.9043, 0.9006, 0.7985], ["O", 0.961, 0.5307, 0.6593], ["Zn", 0.013, 0.7019, 0.6365], ["N", 0.0215, 0.7592, 0.8048], ["N", 0.7893, 0.3498, 0.7093], ["Zn", 0.6673, 0.5067, 0.6284], ["O", 0.1259, 0.6875, 0.9091], ["O", 0.4779, 0.4024, 0.7371], ["O", 0.0755, 0.2854, 0.7977], ["La", 0.5845, 0.6342, 0.7091], ["La", 0.8589, 0.1654, 0.7024], ["O", 0.6675, 0.7369, 0.7995], ["Zn", 0.6786, 0.0272, 0.629], ["O", 0.6888, 0.6309, 0.9115], ["Zn", 0.3489, 0.9972, 0.9439], ["Zn", 0.1686, 0.0545, 0.728], ["N", 0.0262, 0.0154, 0.7545], ["Zn", 0.8298, 0.4835, 0.9491], ["N", 0.8134, 0.6466, 0.7447], ["Zn", 0.8494, 0.477, 0.7411], ["O", 0.3493, 0.4968, 0.6912], ["O", 0.3289, 0.0179, 0.7419], ["O", 0.9149, 0.0247, 0.8399], ["Zn", 0.2573, 0.3086, 0.8158], ["O", 0.3629, 0.4406, 0.911], ["N", 0.9156, 0.444, 0.7789], ["La", 0.824, 0.8507, 0.6514], ["La", 0.1585, 0.555, 0.6935], ["La", 0.9687, 0.276, 0.8425], ["O", 0.8047, 0.4441, 0.9104], ["Zn", 0.0087, 0.3215, 0.9427], ["Zn", 0.498, 0.6814, 0.6278], ["N", 0.5028, 0.0001, 0.6124], ["N", 0.8228, 0.0692, 0.6575], ["O", 0.112, 0.3594, 0.7335], ["Zn", 0.329, 0.4996, 0.9474], ["Zn", 0.0092, 0.1879, 0.7613], ["O", 0.9932, 0.9908, 0.964], ["La", 0.1867, 0.5286, 0.7775], ["N", 0.9911, 0.309, 0.9013], ["O", 0.1812, 0.0578, 0.9124], ["O", 0.5042, 0.0089, 0.9672], ["Zn", 0.5044, 0.8496, 0.9464], ["Zn", 0.2859, 0.3546, 0.724], ["La", 0.3381, 0.7832, 0.8762], ["N", 0.34, 0.6716, 0.9625], ["O", 0.7903, 0.1041, 0.7569], ["O", 0.9905, 0.0079, 0.6085], ["O", 0.8355, 0.1719, 0.9642], ["Zn", 0.1833, 0.3442, 0.8934], ["N", 0.1662, 0.3214, 0.9627], ["O", 0.9581, 0.808, 0.8778], ["Zn", 0.7573, 0.2479, 0.7747], ["Zn", 0.3382, 0.8433, 0.7381], ["Zn", 0.9831, 0.1833, 0.6317], ["O", 0.1701, 0.8384, 0.9642], ["O", 0.1078, 0.3663, 0.6598], ["Zn", 0.6453, 0.7649, 0.8936], ["O", 0.8408, 0.6763, 0.6106], ["O", 0.6857, 0.4525, 0.8251], ["O", 0.297, 0.6934, 0.8168], ["Zn", 0.0005, 0.4928, 0.8941], ["Zn", 0.8223, 0.9987, 0.946], ["O", 0.5637, 0.2031, 0.784], ["La", 0.6052, 0.5055, 0.7823], ["Zn", 0.4849, 0.6799, 0.8227], ["Zn", 0.1628, 0.4904, 0.6262], ["La", 0.531, 0.1904, 0.8353], ["O", 0.1612, 0.3187, 0.6086], ["O", 0.297, 0.1499, 0.8126], ["O", 0.5674, 0.75, 0.665], ["O", 0.7633, 0.8861, 0.7109], ["O", 0.9513, 0.4949, 0.853], ["O", 0.5911, 0.032, 0.7078], ["Zn", 0.3379, 0.8295, 0.6285], ["Zn", 0.8473, 0.3762, 0.6291], ["O", 0.3131, 0.9486, 0.85], ["Zn", 0.7969, 0.487, 0.6834], ["O", 0.7139, 0.135, 0.8549], ["O", 0.5031, 0.4943, 0.9658], ["O", 0.7596, 0.969, 0.9072], ["O", 0.3894, 0.4933, 0.7999], ["La", 0.1371, 0.0292, 0.8614], ["O", 0.1464, 0.6746, 0.7398], ["N", 0.6678, 0.3411, 0.6126], ["O", 0.0024, 0.4964, 0.9653], ["O", 0.2512, 0.1905, 0.6988], ["O", 0.6747, 0.8403, 0.6089], ["O", 0.3397, 0.1601, 0.964], ["O", 0.8373, 0.6604, 0.9653], ["O", 0.4566, 0.7555, 0.7372], ["La", 0.5221, 0.2126, 0.7125], ["O", 0.4515, 0.9471, 0.914], ["O", 0.6558, 0.3315, 0.9649], ["O", 0.3221, 0.1642, 0.61], ["N", 0.5454, 0.7705, 0.8609], ["O", 0.4317, 0.1554, 0.6662], ["O", 0.4965, 0.5043, 0.6111], ["O", 0.6752, 0.5544, 0.6684], ["La", 0.5066, 0.3489, 0.9237], ["Zn", 0.2045, 0.8065, 0.8193], ["Zn", 0.006, 0.7048, 0.7649], ["La", 0.7729, 0.5585, 0.8689], ["La", 0.3113, 0.3224, 0.6566], ["Zn", 0.641, 0.9296, 0.7404], ["O", 0.3125, 0.8068, 0.6715], ["La", 0.7084, 0.164, 0.9038], ["Zn", 0.1504, 0.9959, 0.6255], ["O", 0.8409, 0.1958, 0.6069], ["Zn", 0.7197, 0.949, 0.8531], ["Zn", 0.5037, 0.1686, 0.6283], ["Zn", 0.3526, 0.1051, 0.7782], ["O", 0.0109, 0.5107, 0.6067], ["O", 0.1671, 0.8312, 0.608], ["La", 0.9939, 0.8191, 0.9247], ["Zn", 0.1762, 0.6652, 0.9463], ["N", 0.6635, 0.8353, 0.9638], ["Zn", 0.6632, 0.6713, 0.9496], ["Zn", 0.2582, 0.9626, 0.6723], ["O", 0.1875, 0.2768, 0.8558], ["N", 0.0647, 0.8846, 0.6598], ["Zn", 0.8886, 0.8442, 0.7338], ["N", 0.3253, 0.6591, 0.6113]]}, "definitions": "The barrier for holes is the channel's valence edge less the insulator's, and that for electrons is the insulator's conduction edge less the channel's. By our own rule, the glass's valence edge passes over one filled level for every 20 anions, which in oxides usually puts it 0.2 to 0.7 eV under the highest, and with nitrogen can put it further. Its conduction edge passes over up to as many empty levels that are spread over fewer than ten atoms.", "run_times": ["r²SCAN and HSE06 on the channel's crystal (8 atoms): 8 s on 16 vCPUs (Intel Xeon).", "melt, quench and vibrations of the glass with PET-MAD, 6 runs (123 atoms): 1,294 to 2,253 s each on 4 vCPUs (Intel Xeon).", "r²SCAN relaxation of the glass in the DFT code, 6 runs (123 atoms): 204 to 698 s each on 16 vCPUs (AMD EPYC, Intel Xeon).", "levels of the glass in the DFT code, once with HSE06 and twice with dielectric-dependent PBE0, 6 runs (123 atoms): 551 to 966 s each on 16 vCPUs (AMD EPYC, Intel Xeon).", "melt and quench of the insulator on the channel with PET-MAD, 10 runs (295 atoms): 627 to 1,708 s each on 16 vCPUs (AMD EPYC, Intel Xeon).", "r²SCAN relaxation of the stack in the DFT code, 10 runs (391 atoms): 242 to 934 s each on 16 vCPUs (AMD EPYC, Intel Xeon)."]}